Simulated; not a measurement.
{"formula": "ScMg", "space_group": "Pm-3m", "property": "surface energy and work function", "of": {"face": "(1 1 1)", "termination": "half a plane of Sc, with Mg at 1.04 Å beneath it as cut"}, "method": {"name": "r²SCAN on a slab", "program": "dft", "known_error": "In our r²SCAN tests on four faces of Fe and Ni, work functions were 0.25 to 1.0 eV too low, and Fe's mean surface energy matched measurement; other magnets' are untested."}, "notes": ["The slab was started in the crystal's magnetic order, and no other was tried at the face.", "The surface stress is rough: in our test on one face of a metal, it went from 0.8 to 1.9 N/m with the mesh and the thickness.", "The cut leaves half of one plane on each side, and a face that ends in a whole plane can have very different values.", "The slab is bare and stoichiometric. A learned potential (PET-OMat) chose its cut and starting positions, from which r²SCAN relaxed it. A reconstruction may have been missed, and no other thickness was tried."], "caution": "The crystal's structure or ground state is in some doubt; see the notes after the results.", "values": {"surface_energy_J_per_m2": 1.31, "work_function_eV": 3.3, "tensile_surface_stress_averaged_over_directions_N_per_m": 0.3, "outer_atoms_move_out_from_slab_middle_A": {"Sc": -0.3}}, "structure": {"cell": {"a": 3.598}, "sites": [["Sc", "1a", 0, 0, 0], ["Mg", "1b", 0.5, 0.5, 0.5]], "relaxed_in": "r²SCAN", "starting_structure": "a calculated one from the Materials Project", "slab": {"atoms": 20, "thickness_A": 10.4, "surface_cell": {"a": 5.07, "b": 8.85, "gamma": 90.0}}}, "ground_state": {"method": "r²SCAN", "program": "dft", "energy_above_hull_meV_per_atom": 0, "magnetic_order": "antiferromagnetic", "kind_of_order_is_decided_in_this_method": false}, "notes_on_the_results": {"notes": ["The cut breaks 26.8 Sc–Mg (3.12 Å), 13.4 Mg–Mg (3.58 to 3.63 Å) and 13.4 Sc–Sc (3.58 to 3.63 Å) bonds per nm², for the two new faces together.", "Another cut of this face gives 1.35 J/m², as the mean of its two sides.", "Another cut of this face gives 1.34 J/m².", "The remaining notes are on the crystal's structure and ground state.", "The magnetic order is undecided, since the lowest states are too close to rank with confidence. DFT often gives a metal weak moments that the real one lacks, so this one's may not be real.", "In its magnetic order, a distortion strains the crystal by up to 0.8%, which is averaged out in the structure that is given."]}, "run_times": {"this_property": ["The learned potential PET-OMat, first guess at the structure, which DFT may not use (4 atoms): 11 s on 4 vCPUs (AMD EPYC).", "The learned potential PET-OMat, screening and relaxations of candidate slabs, 3 runs (at most 96 atoms): from 20 s (1 face) to 38 s (7 faces) on 16 vCPUs (AMD EPYC), summing to 83 s.", "r²SCAN relaxation in a fixed cell (8 atoms, 121 k-points, spin-polarised, cell with vacuum, 3 steps): 25 s on 4 vCPUs (AMD EPYC 9R45).", "r²SCAN relaxation in a fixed cell, 4 runs (20 atoms, 40 k-points, spin-polarised, cell with vacuum): from 30 s (3 steps) to 1.8 min (4 steps) on 16 vCPUs, summing to 4.7 min.", "r²SCAN single point, 4 runs (spin-polarised): from 29 s (4 atoms, 2,304 k-points) to 95 s (4 atoms, 2,464 k-points) on 4 vCPUs, summing to 3.3 min.", "r²SCAN single point (20 atoms, 88 k-points, spin-polarised, cell with vacuum): 4 s on one H100 GPU.", "r²SCAN single point, 3 runs (20 atoms, 77 k-points, spin-polarised, cell with vacuum): 1.7 to 3.6 min each on 16 vCPUs (AMD EPYC), summing to 7.6 min.", "Together these used 3.9 vCPU-hours and 4 s of an H100.", "These runs were for 5 cuts of its faces together."]}}